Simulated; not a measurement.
{"step": "Si–Si + H₂ → Si–H + H–Si", "site": "a vacancy of O", "place": "0.9 Å into the amorphous SiO₂ from interface 1, the Si face, (0001), of 4H-SiC under SiO₂", "stack": "SiO₂ on the polar faces of 4H-SiC", "series": ["the reactions of one O vacancy (at O253, a vacancy of O) in a stack of SiO₂ on the polar faces of 4H-SiC, by the reagent", "the step Si–Si + H₂ → Si–H + H–Si, at the O vacancy of amorphous SiO₂ in a stack of SiO₂ on the polar faces of 4H-SiC, by its depth at interface 1, the Si face, (0001), of 4H-SiC under SiO₂"], "model": "The clean cell has 282 atoms and is 11.1 × 11.1 Å in the plane. It repeats 15 Å of 4H-SiC and 11 Å of amorphous SiO₂, with no vacuum. In the plane the 4H-SiC has r²SCAN's lattice constant (a = 3.078 Å). The film is one small, fully bonded network of about 2.2 g/cm³, which stands in for the glass. Interface 1 has 11 Si–O bonds to the film, with one C adatom on three Si. Interface 2 has eight C–Si and three C–O bonds to the film. The cell is one of 48 networks that were annealed by switching bonds under a model of springs, with eight H atoms on chosen sorts of site. The learned potential PET-MAD relaxed the lowest, and r²SCAN chose among eight for a low energy, a clean gap, a small field in the channel and a usual density. The cell was aged until 47 anneals and pushes with PET-MAD proposed nothing that r²SCAN put 0.01 eV lower. r²SCAN then relaxed its atoms and its period. A real interface has many local structures, and this is only one.", "method": "Plane-wave PAW DFT in our DFT code, with waves that fade out about a cutoff of 510 eV and end at 561, the one k-point (¼, ¼, ¼) and 0.01 eV of Gaussian smearing. A model of springs sketched routes for this step, with its possible partners and the sides from which they meet. A learned potential followed those, and proposed 4 routes. The meta-GGA r²SCAN took a single point at each one's top, and relaxed the ends of the lowest 3, with all atoms free in a fixed lattice. It ran a climbing-image nudged elastic band of five inner images on 2 of them, and the one with about the lowest top is given, with a preference for the named bonds and for low ends. The screened hybrid HSE06 then relaxed that route's ends and band again. The values in the double range-separated hybrid HISS are single points on HSE06's structures. The values in r²SCAN+rVV10 and the GGA RPBE are single points on r²SCAN's structures. The periodic images of each stage's fitted dipole are removed by this study's own model of layered dielectrics. Every functional's start, top and end were solved with a search for lower electronic states. This is one step at one site of one model, and another mechanism can be lower. The energies have no vibrations, tunnelling or temperature.", "known_errors": "Against 10 measured activation energies of H₂'s reaction with dangling bonds and of the H's loss, with zero-point terms, HSE06 was 0.35 eV off on average (16% of their size). That missed our marks, but beat predicting no change between like cases. The others' mean misses were: HISS 0.36 eV (17%), r²SCAN 0.39 eV (18%). At the Si and Ge of a channel, its barriers counted from H₂ in the gas were on average 0.33 eV too low (21%), and its energies to free an H atom 0.48 eV too high (18%). Some of the measured barriers count from H₂ dissolved in the oxide, which could move that first error by 0.1 eV (6%) either way. Those are all in Si, SiGe, SiC or SiO₂, and no other material's, passivant's or step's energy was checked. In 162 cases drawn at random, a wider search from another seed found a top over 0.1 eV lower in r²SCAN for 11, by up to 1.05 eV (65% of its barrier). In 124 cases, VASP's r²SCAN barrier on the same structures differed by 0.01 eV on average (0.9%). A site alone was relaxed once from the clean stack's structure, with no search for lower forms. ", "notes": ["In HSE06 and r²SCAN an atom over 5 Å away moves by over 0.4 Å between the ends, so the energies may include a change in the stack itself."], "conventions": "The reaction energy is the end's less the start's. Each is this route's own local minimum, with the reactants or the products side by side, and their lowest form can lie well under it. Atoms keep their numbers in the clean stack, but for added ones and the site's own H, which follow those, and z runs across the layers. Each near atom is given in one periodic image, so a bond may cross the cell's edge. An IAO charge is an atom's charge in our DFT code's intrinsic atomic orbitals.", "bonds_in_HSE06": {"broken": ["Si169–Si215", "H283–H284"], "formed": ["Si169–H283", "Si215–H284"]}, "barrier_eV": {"HSE06": 1.48, "HISS": 1.6, "r²SCAN": 1.46, "r²SCAN+rVV10": 1.48, "RPBE": 1.41}, "reverse_barrier_eV": {"HSE06": 2.46, "HISS": 2.77, "r²SCAN": 2.33, "r²SCAN+rVV10": 2.28, "RPBE": 2.12}, "reaction_energy_eV": {"HSE06": -0.99, "HISS": -1.18, "r²SCAN": -0.87, "r²SCAN+rVV10": -0.8, "RPBE": -0.7}, "eV over the neutral site alone and H₂ in the gas": {"start": {"HSE06": 0.89, "HISS": 0.84, "r²SCAN": 0.79, "r²SCAN+rVV10": 0.69, "RPBE": 1.17}, "top": {"HSE06": 2.36, "HISS": 2.44, "r²SCAN": 2.25, "r²SCAN+rVV10": 2.16, "RPBE": 2.59}, "end": {"HSE06": -0.1, "HISS": -0.33, "r²SCAN": -0.07, "r²SCAN+rVV10": -0.12, "RPBE": 0.47}}, "agreement_of_the_functionals": {"spread_of_the_barrier": "0.19 eV, or 13% of HSE06's barrier", "all_give_the_reaction_energy_one_sign": true}, "paths": {"HSE06": {"distance_along_it_angstrom": [0.0, 0.96, 2.05, 2.97, 4.32, 5.54, 6.88], "uncorrected_energy_eV": [0.0, 0.06, 0.41, 1.48, -0.54, -0.84, -0.99], "lengths_angstrom": {"Si169–Si215": [2.63, 2.65, 2.74, 3.07, 3.52, 3.52, 3.47], "Si169–H283": [3.66, 3.18, 2.4, 1.94, 1.45, 1.45, 1.46], "Si215–H284": [2.59, 2.35, 2.12, 1.67, 1.46, 1.44, 1.44], "H283–H284": [0.73, 0.74, 0.75, 1.02, 1.78, 1.86, 1.91]}}, "r²SCAN": {"distance_along_it_angstrom": [0.0, 0.22, 1.64, 2.84, 4.11, 5.31, 6.78], "uncorrected_energy_eV": [0.0, 0.01, 0.28, 1.46, -0.37, -0.69, -0.87], "lengths_angstrom": {"Si169–Si215": [2.63, 2.63, 2.69, 3.05, 3.49, 3.49, 3.45], "Si169–H283": [3.69, 3.57, 2.58, 1.95, 1.45, 1.46, 1.46], "Si215–H284": [2.62, 2.58, 2.25, 1.68, 1.46, 1.44, 1.44], "H283–H284": [0.73, 0.73, 0.74, 1.03, 1.78, 1.88, 1.92]}}}, "hydrogen's_vibrations_in_r²SCAN": {"moving_atoms_with_all_others_held": ["H283", "H284"], "harmonic_modes_per_cm": {"start": [190, 394, 531, 629, 816, 4525], "top": ["1117i", 785, 1112, 1158, 1665, 1934], "end": [604, 807, 876, 1183, 2352, 2428], "H₂ in the gas": [4437]}, "zero_point_energy_to_add_eV": {"barrier": {"H": -0.027, "D": -0.019}, "top_over_H₂_in_the_gas": {"H": 0.14, "D": 0.1}, "reverse_barrier": {"H": -0.099, "D": -0.07}, "reaction_energy": {"H": 0.072, "D": 0.051}}}, "rates": {"about": "Estimates as (kT/h) exp(−barrier/kT), with any zero-point term above, and with no entropy or tunnelling. They are for atoms that already lie as at that end, so the supply of a reactant isn't in them. A barrier under 0.15 eV has none, nor has a path with no top between its ends, or an end that is held or that lies over a dip. The isotope ratio is from the harmonic partition functions of the modes above. An error of 0.1 eV is a factor of 18 at 125 °C, and of 6 at 400 °C.", "forward at 125 °C": {"log10_per_second": {"HSE06": -5.5, "HISS": -7.0, "r²SCAN": -5.2, "r²SCAN+rVV10": -5.5, "RPBE": -4.6}, "spread_in_decades": 2.4, "rate_over_that_with_D_for_every_moving_H": 2.3}, "forward at 400 °C": {"log10_per_second": {"HSE06": 2.3, "HISS": 1.4, "r²SCAN": 2.4, "r²SCAN+rVV10": 2.3, "RPBE": 2.8}, "spread_in_decades": 1.4, "rate_over_that_with_D_for_every_moving_H": 2.1}, "reverse at 125 °C": {"log10_per_second": {"HSE06": -17.0, "HISS": -20.9, "r²SCAN": -15.3, "r²SCAN+rVV10": -14.7, "RPBE": -12.7}, "spread_in_decades": 8.2, "rate_over_that_with_D_for_every_moving_H": 2.6}, "reverse at 400 °C": {"log10_per_second": {"HSE06": -4.5, "HISS": -6.9, "r²SCAN": -3.6, "r²SCAN+rVV10": -3.2, "RPBE": -2.0}, "spread_in_decades": 4.9, "rate_over_that_with_D_for_every_moving_H": 1.9}}, "electrons_in_HSE06": {"gap of 4H-SiC, eV": 3.13, "start": {"iao_charges": {"H283": 0.02, "H284": -0.01, "Si215": 1.41, "Si169": 0.72}}, "top": {"iao_charges": {"H283": 0.03, "H284": -0.1, "Si215": 1.58, "Si169": 0.63}, "localised orbitals over the valence edge of 4H-SiC": [{"eV": 0.52, "spin": "both", "filling": 1.0, "largest_shares": {"H284": 0.22, "Si169": 0.19, "H283": 0.16, "C157": 0.05}}]}, "end": {"iao_charges": {"H283": -0.13, "H284": -0.2, "Si215": 1.57, "Si169": 0.91}}}, "ends_in_HSE06": {"start": [{"atom": "H283", "bonds_angstrom": {"H284": 0.734}}, {"atom": "H284", "bonds_angstrom": {"H283": 0.734}}, {"atom": "Si215", "bonds_angstrom": {"O278": 1.631, "O250": 1.654, "O232": 1.656, "Si169": 2.631}, "bond_angles_degrees": [102.6, 105.2, 108.9, 109.6, 110.6, 119.1]}, {"atom": "Si169", "bonds_angstrom": {"C157": 1.927, "C162": 1.939, "C164": 1.942, "Si215": 2.631}, "bond_angles_degrees": [104.3, 105.9, 106.0, 109.2, 114.2, 116.9]}], "end": [{"atom": "H283", "bonds_angstrom": {"Si169": 1.455}}, {"atom": "H284", "bonds_angstrom": {"Si215": 1.438}}, {"atom": "Si215", "bonds_angstrom": {"H284": 1.438, "O232": 1.608, "O278": 1.62, "O250": 1.638}, "bond_angles_degrees": [100.3, 110.1, 110.8, 111.1, 111.5, 112.8]}, {"atom": "Si169", "bonds_angstrom": {"H283": 1.455, "C164": 1.872, "C157": 1.907, "C162": 1.915}, "bond_angles_degrees": [95.8, 110.3, 110.5, 111.3, 113.7, 114.6]}]}, "near_atoms_in_HSE06_angstrom": {"start": {"H284": [-0.77, -0.05, 1.03], "H283": [-0.82, -0.36, 0.36], "Si215": [1.49, 0.97, 0.25], "O232": [0.3, 1.83, 1.01], "O250": [1.67, -0.5, 1.0], "O241": [-1.09, -2.02, -0.9], "O238": [-1.88, 1.29, -0.93], "Si169": [1.4, 0.68, -2.36], "O235": [0.1, -2.71, 1.25], "Si220": [-1.36, -2.69, 0.57], "Si218": [1.24, -1.78, 1.91], "C162": [-0.33, 0.11, -3.04], "Si174": [-0.82, -1.67, -2.49], "O278": [2.82, 1.88, 0.53], "O236": [-2.43, -1.9, 1.51], "Si167": [-1.64, 1.38, -2.56], "Si219": [-3.3, 0.76, -0.32], "O267": [-3.19, 0.57, 1.27], "O222": [2.67, -2.34, -0.94], "Si199": [-0.15, 2.46, 2.44], "O254": [0.64, -1.24, 3.3], "Si217": [-2.92, -0.63, 2.37], "O230": [0.74, 3.88, -0.95], "O272": [0.2, 1.36, 3.56], "O239": [-1.81, -0.29, 3.52], "Si197": [-0.26, -0.11, 4.0], "Si177": [2.31, -2.35, -2.56], "C164": [2.65, -0.58, -3.15], "C157": [1.83, 2.4, -3.1], "Si170": [0.56, 3.65, -2.57], "O234": [4.4, -0.36, -0.97], "Si200": [3.81, 2.33, 1.74], "Si147": [-0.33, 0.13, -5.0], "Si180": [4.37, -0.1, -2.6], "Si149": [2.65, -0.58, -5.05], "Si142": [1.82, 2.38, -5.05]}, "top, those over 0.1 Å from the start": {"H284": [0.0, 0.0, 0.0], "H283": [0.61, 0.31, -0.75], "Si215": [1.3, 0.87, 0.58], "O232": [0.14, 1.8, 1.25], "O250": [1.8, -0.51, 1.29], "Si169": [1.44, 0.67, -2.48], "Si218": [1.24, -1.82, 2.08], "O278": [2.6, 1.87, 0.63], "O236": [-2.29, -1.79, 1.5], "Si199": [-0.26, 2.48, 2.65], "O254": [0.53, -1.28, 3.41], "O272": [0.14, 1.39, 3.77], "O239": [-1.85, -0.24, 3.6], "Si197": [-0.31, -0.11, 4.12], "Si200": [3.71, 2.3, 1.74]}, "end, those over 0.1 Å from the start": {"H284": [0.44, 1.39, -0.51], "H283": [1.87, 0.36, -1.25], "Si215": [1.13, 1.21, 0.74], "O232": [-0.01, 1.69, 1.77], "O250": [1.54, -0.35, 1.02], "O241": [-1.02, -1.94, -0.88], "Si169": [1.52, 0.56, -2.65], "O235": [0.06, -2.56, 1.38], "Si218": [1.16, -1.58, 2.02], "O278": [2.44, 2.16, 0.84], "O236": [-2.41, -1.78, 1.48], "Si199": [-0.48, 2.59, 3.01], "O254": [0.63, -0.86, 3.34], "O272": [-0.23, 1.63, 4.28], "O239": [-1.87, -0.26, 3.61], "Si197": [-0.38, 0.01, 4.23], "C164": [2.75, -0.67, -3.33], "Si200": [3.66, 2.47, 1.86], "Si149": [2.71, -0.65, -5.17]}}, "other_routes_in_r²SCAN": ["Its top lies 0.24 eV under the given one's, and in it Si175–C181 also breaks, Si175–H283 also forms and Si169–H283 doesn't change as named."], "run_times": ["r²SCAN relaxation in our DFT code (282 atoms): 48 s on 16 vCPUs (AMD EPYC).", "r²SCAN single point with a search for lower states in our DFT code, 5 runs (281 to 283 atoms): 88 to 109 s each on 16 vCPUs (AMD EPYC).", "sketches of the reaction's routes from a model of springs: 3 s on 2 vCPUs (AMD EPYC).", "searches for saddles and their ends with a learned potential, and not DFT (283 atoms): 63 s on one shared H100.", "r²SCAN single point in our DFT code, 4 runs (283 atoms): 27 to 32 s each on 16 vCPUs (AMD EPYC).", "r²SCAN relaxation of a reaction's end in our DFT code, 7 runs (281 to 283 atoms): 54 to 99 s each on 16 vCPUs (AMD EPYC).", "r²SCAN elastic band in our DFT code, 2 runs (283 atoms): 546 to 1,103 s each on 16 vCPUs (AMD EPYC).", "HSE06 relaxation in our DFT code (282 atoms): 221 s on 16 vCPUs (AMD EPYC).", "HSE06 single point with a search for lower states in our DFT code, 5 runs (281 to 283 atoms): 28 to 32 s each on one H200.", "HSE06 relaxation of a reaction's end in our DFT code, 3 runs (281 to 283 atoms): 206 to 222 s each on 16 vCPUs (AMD EPYC).", "HSE06 elastic band in our DFT code (283 atoms): 2,116 s on 32 vCPUs (AMD EPYC).", "HISS single point with a search for lower states in our DFT code, 5 runs (281 to 283 atoms): 44 to 56 s each on one H200.", "RPBE single point with a search for lower states in our DFT code, 5 runs (281 to 283 atoms): 57 to 92 s each on 16 vCPUs (AMD EPYC).", "r²SCAN+rVV10 single point with a search for lower states in our DFT code, 5 runs (281 to 283 atoms): 70 to 100 s each on 16 vCPUs (AMD EPYC).", "r²SCAN displacements of hydrogen in our DFT code, 3 runs (283 atoms): 181 to 202 s each on 16 vCPUs (AMD EPYC)."]}